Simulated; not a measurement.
{"formula": "Cs2CdZn2S4", "space_group": "C2/m", "property": "effective masses", "method": {"name": "r²SCAN+rVV10 without spin–orbit coupling or phonons, as the bare bands' conductivity masses, averaged over each edge's carriers at 300 K", "program": "The DFT code and BoltzTraP2 26.3.1", "known_error": "In our tests against HSE06 with spin–orbit coupling, r²SCAN's mean masses were 8% off for the electrons of 12 semiconductors and 13% off for the holes of nine, which were mostly too light."}, "notes": ["A carrier's mass is the harmonic mean over directions.", "The distance to the next band is the least at one k-point, among the states within 0.1 eV of the edge.", "Coordinates of k are in the reciprocal axes of the conventional cell.", "The remaining notes are on the crystal's structure and ground state.", "The gap in r²SCAN+rVV10 is typically 20 to 30% too narrow, by our tests."], "values": {"electron_mass_mₑ": 0.28, "electron_masses_by_direction_mₑ": {"along b": 0.25, "at 9° from [10−1]": 0.28, "at 30° from [101]": 0.32}, "electron_density_of_states_mass_mₑ": 0.27, "effective_density_of_conduction_states_at_300_K_per_cm3": 3.6e+18, "conduction_bottom_at": "Γ", "distance_to_the_next_conduction_band_eV": 0.6, "hole_mass_mₑ": 1.1, "hole_masses_by_direction_mₑ": {"along b": 0.4, "at 4° from the normal to the ab plane": 7.4, "at 4° from a": 39}, "hole_density_of_states_mass_mₑ": 3.1, "effective_density_of_valence_states_at_300_K_per_cm3": 1.4e+20, "valence_top_at": "zone-boundary point k = (1, 0, −0.5)", "distance_to_the_next_valence_band_eV": 0.5}, "structure": {"cell": {"a": 15.699, "b": 3.914, "c": 7.828, "beta": 107.67}, "sites": [["Cs", "4i", 0.1278, 0, 0.5328], ["Cd", "2a", 0, 0, 0], ["Zn", "4i", 0.3279, 0, 0.0184], ["S", "4i", 0.2091, 0, 0.1606], ["S", "4i", 0.472, 0, 0.2076]], "relaxed_in": "r²SCAN+rVV10", "starting_structure": "a calculated one from the Alexandria database"}, "ground_state": {"method": "r²SCAN+rVV10", "program": "dft", "energy_above_hull_meV_per_atom": 28, "magnetic_order": "none"}, "run_times": {"this_property": ["r²SCAN+rVV10 single point with band energies, 5 runs (9 atoms, 48 k-points): from 10 s (bands at 80 k-points) to 11 s (bands at 320 k-points) on 16 vCPUs (Intel Xeon), summing to 52 s.", "BoltzTraP2, band interpolation and Boltzmann transport (9 atoms, 3 bands, 594 irreducible k-points): 6 s on 4 vCPUs (AMD EPYC).", "Together these used 14 vCPU-minutes."]}}